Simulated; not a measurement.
{"property": "how strain changes a hop's barrier", "host": "zinc-blende BN", "formula": "BN", "defect": "an interstitial Ag", "symbol": "Ag_i", "method": "Plane-wave PAW DFT, in a supercell of 256 sites with one k-point away from Γ, Gaussian smearing of 0.01 eV and no symmetry, at 0 K and without vibrations, dispersion or spin–orbit coupling. The starts are the lowest form and the highest saddle of the lowest path for long-range travel that a search with elastic bands had found in r²SCAN, without strain and with an older build. r²SCAN relaxed the atoms to 0.005 eV/Å without strain, and to 0.01 at each strain of the series. The saddle, to twice those forces, came from a minimum-mode search that tested its curvature and order once but not its ends, and was mostly followed by relaxations across that mode and our own Newton steps along it. HSE06 and PBEsol each moved the atoms again, without strain. Each method has its own lattice and elastic constants, and its cutoff's middle is 570 eV in r²SCAN, 510 eV in HSE06 and 510 eV in PBEsol. Each relaxed cell was searched for lower electronic states. A strained one starts from the unstrained structure and magnetic order, so another form may come lower under strain. Dipoles come from the stress less the perfect supercell's, averaged over the defect's own symmetry. Charged formation energies have Kumagai and Oba's correction, with r²SCAN's static permittivity and its slope in the strain. Their dipoles take the band edge's own slope, in place of the program's estimated offset. A barrier is a plain difference of energies.", "known_error": "This kind missed its check against measurements. The main methods missed five measured migration volumes, all small, by 93% of their mean size on average. Only one was in a host with a gap, germanium, where r²SCAN has the right sign but over twice the size. No saddle's anisotropy was checked. A migration volume can depend on the supercell's size, mostly in oxides and Ge. In r²SCAN a larger supercell changed 13 of 77 migration volumes by over 10% and 0.5 Å³, with a median of 19% among those. Ten of them were among the 32 in oxides, and two among the five in Ge.", "definitions": "Strain and stress are positive in tension. The conventional cell's a lies along x and its b in the plane of x and y, and tensors are listed as xx, yy, zz, yz, xz and xy. The elastic dipole is minus the formation energy's slope in the strain, with the atoms' chemical potentials fixed. The relaxation volume is that energy's slope in the pressure, where 1 Å³ is 6.24 meV/GPa. It's the crystal's change of volume at a fixed number of sites. An atom's listed neighbours are only its nearest, and may leave out bonds that are over about a tenth longer. A charged defect's values depend on where its electrons go, and have the Fermi level tied to the valence band's top unless they name the conduction band. Where a strain splits either edge, dipoles and slopes take its mean. The barrier is the saddle's energy over the lowest form's, which needn't lie beside it, and leaves out the defect's formation. The migration dipole is the saddle's less the mean over the lowest form's orientations, and a positive migration volume means that pressure raises the barrier. Under biaxial strain the crystal is a film on the named plane with a free face, and under uniaxial stress a bar along the named direction with free sides, both by linear elasticity. Slopes are for the printed orientation under each equivalent plane or direction. The series takes at each sign the one that lowers the energy most, as if the defect could turn, and does so for the form and the saddle separately, so it gives the easiest copy of this hop, which needn't be enough for long-range travel. The barrier's slopes hold only while a strain splits the lowest form's orientations by less than kT.", "notes": ["In its lowest form the added Ag has taken a site of B, and the atom between the sites is the B that it ousted.", "This charge needn't be the stable one at a given Fermi level.", "The series changes the barrier by more than the margin at which the search met another saddle on this path and another form. No such rival was strained, so at the larger strains this needn't be the barrier to travel."], "host_crystal": {"space_group": "F-43m", "a_b_c_Å": {"r²SCAN": [3.61, 3.61, 3.61], "HSE06": [3.596, 3.596, 3.596], "PBEsol": [3.606, 3.606, 3.606]}, "volume_per_atom_Å3": {"r²SCAN": 5.88, "HSE06": 5.81, "PBEsol": 5.86}, "bulk_modulus_GPa": {"r²SCAN": 390, "HSE06": 404, "PBEsol": 386}, "elastic_constants_in_r²SCAN_GPa": {"C11": 823, "C12": 174, "C44": 467}, "band_gap_eV": {"r²SCAN": 5.0, "HSE06": 5.8, "PBEsol": 4.29}, "gap_under_pressure_meV_per_GPa": {"r²SCAN": 3.3, "HSE06": 3.3, "PBEsol": 2.7}}, "lowest_form": {"charge": 1, "net_spin_μB": 0, "structure_in_r²SCAN": {"point_group_within_0.04_Å": "3", "in_words": "One Ag has 4 N at 1.95 to 1.96 Å and 1 B at 2.03 Å, and lies on a site of B, which in the perfect crystal has 4 neighbours at a mean 1.56 Å. One B lies between the sites, with 3 N at 1.54 Å, 3 B at 1.82 Å and 1 Ag at 2.03 Å. The host's other largest moves are N by 0.43 Å, N by 0.43 Å, N by 0.43 Å and B by 0.37 Å.", "nearest_atoms_Å": ["Ag 0.58 -0.58 0.58", "B -0.58 0.58 -0.58", "N -2.05 0.20 -0.32", "N -0.32 2.05 -0.20", "N -0.20 0.32 -2.05", "B -1.16 1.32 0.98", "B -1.32 -0.98 -1.16", "B 0.98 1.16 -1.32", "N 1.87 0.44 -0.47", "N -0.44 0.47 1.87", "N -0.47 -1.87 -0.44", "N 1.71 -1.71 1.71"]}, "Bader_charges_and_volumes_in_r²SCAN": "Ag +0.65 e and 11.1 Å³; B +1.78 e and 2.2 Å³; the perfect host's B +2.26 e and 1.5 Å³; the perfect host's N -2.26 e and 10.3 Å³", "elastic_dipole_eV": {"r²SCAN": [54.7, 54.7, 54.7, 4.7, -4.7, 4.7], "HSE06": [54.9, 54.9, 54.9, 4.8, -4.8, 4.8], "PBEsol": [51.1, 51.1, 51.1, 3.7, -3.7, 3.7]}, "relaxation_volume_Å3": {"r²SCAN": 22.5, "HSE06": 21.7, "PBEsol": 21.2}, "relaxation_volume_with_the_Fermi_level_at_the_conduction_band_Å3": {"r²SCAN": 23.0, "HSE06": 22.3, "PBEsol": 21.6}}, "saddle": {"charge": 1, "net_spin_μB": 0, "structure_in_r²SCAN": {"point_group_within_0.04_Å": "1", "in_words": "One Ag lies between the sites, with 3 B at 1.82 to 2.01 Å, 3 N at 1.83 to 1.97 Å, 3 B at 2.35 to 2.48 Å and 1 N at 2.37 Å. One N has 3 B at 1.42 to 1.56 Å and 1 Ag at 1.83 Å, and lies 0.59 Å from a site of N, which in the perfect crystal has 4 neighbours at a mean 1.56 Å. The host's other largest moves are B by 0.57 Å, B by 0.55 Å, N by 0.39 Å and N by 0.34 Å.", "nearest_atoms_Å": ["N 0.08 0.82 0.40", "Ag -0.08 -0.82 -0.40", "B 1.18 1.44 1.05", "B -0.57 -0.16 1.34", "B -0.75 1.41 -0.79", "B 1.62 -0.61 -1.01", "N 0.10 -1.65 -2.08", "N -1.84 -1.64 -0.11", "B -0.88 -2.58 -0.97", "B 1.11 -2.35 0.94", "N 2.16 -1.47 0.04", "B -0.74 -0.57 -2.77"]}, "Bader_charges_and_volumes_in_r²SCAN": "Ag +0.33 e and 10.3 Å³; N -2.06 e and 9.0 Å³", "elastic_dipole_eV": {"r²SCAN": [62.3, 60.3, 58.3, 29.7, 3.3, 8.4], "HSE06": [62.6, 60.7, 58.3, 30.1, 3.5, 8.1], "PBEsol": [60.5, 58.0, 56.0, 28.0, 3.5, 7.7]}, "relaxation_volume_Å3": {"r²SCAN": 24.7, "HSE06": 24.0, "PBEsol": 24.1}, "relaxation_volume_with_the_Fermi_level_at_the_conduction_band_Å3": {"r²SCAN": 25.3, "HSE06": 24.5, "PBEsol": 24.6}}, "hop": {"largest_moves_between_its_ends": "Ag by (0.4, 0.5, -0.5) Å", "barrier_eV": {"r²SCAN": 1.72, "HSE06": 1.73, "PBEsol": 1.74}, "migration_dipole_eV": {"r²SCAN": [7.5, 5.6, 3.6, 29.7, 3.3, 8.4], "HSE06": [7.8, 5.8, 3.5, 30.1, 3.5, 8.1], "PBEsol": [9.4, 6.9, 4.9, 28.0, 3.5, 7.7]}, "migration_volume_Å3": {"r²SCAN": 2.3, "HSE06": 2.3, "PBEsol": 2.9}, "slopes_of_the_barrier": {"meV_per_%_of_biaxial_strain": {"(0 0 1)": {"r²SCAN": -116, "HSE06": -120, "PBEsol": -141}, "(0 1 0)": {"r²SCAN": -88, "HSE06": -86, "PBEsol": -111}, "(1 0 0)": {"r²SCAN": -60, "HSE06": -59, "PBEsol": -76}}, "meV_per_%_of_strain_under_uniaxial_stress": {"[1 1 0]": {"r²SCAN": -142, "HSE06": -141, "PBEsol": -148}, "[1 -1 0]": {"r²SCAN": 25, "HSE06": 19, "PBEsol": 5}, "[1 0 -1]": {"r²SCAN": -11, "HSE06": -9, "PBEsol": -22}, "[0 1 1]": {"r²SCAN": -325, "HSE06": -327, "PBEsol": -315}, "[0 1 -1]": {"r²SCAN": 265, "HSE06": 268, "PBEsol": 238}, "[1 0 1]": {"r²SCAN": -77, "HSE06": -79, "PBEsol": -91}}}, "classical_rates_with_an_assumed_prefactor_of_1e13_per_s": {"at_400_°C": {"log10_of_hops_per_s": {"r²SCAN": 0.2, "HSE06": 0.1, "PBEsol": 0.0}, "factor_at_1_GPa_of_pressure": {"r²SCAN": 0.78, "HSE06": 0.78, "PBEsol": 0.73}, "range_of_the_methods_in_decades": 0.2}}}, "agreement_of_the_methods": "Each of the defect's volumes and slopes has 3 methods. Of the 14 that aren't close to zero, they agree on every sign, and their range is a median 13% of the largest size.", "series_in_r²SCAN": {"hydrostatic_pressure": {"volume_change_%": [-1.5, 0.0, 1.5], "pressure_GPa": [6.04, 0.0, -5.69], "lowest_form": {"mean_distance_from_Ag_to_its_4_nearest_N_Å": [1.942, 1.952, 1.962]}, "saddle": {"mean_distance_from_Ag_to_its_3_nearest_B_Å": [1.91, 1.918, 1.927]}, "barrier_eV": [1.818, 1.716, 1.645]}, "biaxial_strain_on_(0 0 1)_unless_another_is_named": {"strain_%": [-2.0, -1.0, 0.0, 1.0, 2.0], "stress_GPa": [-19.91, -9.59, 0.0, 8.9, 17.17], "volume_change_per_unit_strain": 1.58, "lowest_form": {"mean_distance_from_Ag_to_its_4_nearest_N_Å": [1.932, 1.941, 1.952, 1.963, 1.974]}, "saddle": {"plane": ["(1 0 0)", "(1 0 0)", null, "(0 0 1)", "(0 0 1)"], "mean_distance_from_Ag_to_its_3_nearest_B_Å": [1.898, 1.908, 1.918, 1.926, 1.934]}, "barrier_eV": [1.909, 1.801, 1.716, 1.62, 1.558]}, "uniaxial_stress_along_[1 1 0]_unless_another_is_named": {"strain_%": [-1.0, 0.0, 1.0], "stress_GPa": [-9.6, 0.0, 8.99], "volume_change_per_unit_strain": 0.79, "lowest_form": {"direction": ["[1 -1 0]", null, "[1 1 0]"], "mean_distance_from_Ag_to_its_4_nearest_N_Å": [1.947, 1.952, 1.958]}, "saddle": {"direction": ["[0 1 -1]", null, "[0 1 1]"], "mean_distance_from_Ag_to_its_3_nearest_B_Å": [1.916, 1.918, 1.927]}, "barrier_eV": [1.508, 1.716, 1.463]}}, "run_times": ["r²SCAN relaxation and search for lower states of the perfect supercell, in the DFT code (256 atoms): 100 s on 8 vCPUs (AMD EPYC).", "r²SCAN relaxation and search for lower states, in the DFT code (257 atoms): 213 s on 8 vCPUs (AMD EPYC 9755).", "r²SCAN relaxations and searches for lower states under strain of the perfect supercell, in the DFT code, 7 runs (256 atoms): 153 to 431 s each on 8 vCPUs (AMD EPYC).", "r²SCAN relaxations and searches for lower states under strain, in the DFT code (257 atoms): 1,514 s on 8 vCPUs (AMD EPYC 9755).", "r²SCAN saddle search and search for lower states, in the DFT code (257 atoms): 896 s on 8 vCPUs (AMD EPYC 9755).", "r²SCAN saddle searches and searches for lower states under strain, in the DFT code (257 atoms): 1,766 s on 8 vCPUs (AMD EPYC 9755).", "HSE06 relaxation and search for lower states of the perfect supercell, in the DFT code (256 atoms): 29 s on one H200.", "HSE06 relaxation and search for lower states, in the DFT code (257 atoms): 28 s on one H100.", "HSE06 saddle search and search for lower states, in the DFT code (257 atoms): 33 s on one H100.", "PBEsol relaxation and search for lower states of the perfect supercell, in the DFT code (256 atoms): 63 s on 8 vCPUs (AMD EPYC).", "PBEsol relaxation and search for lower states, in the DFT code (257 atoms): 114 s on 8 vCPUs (AMD EPYC 9755).", "PBEsol saddle search and search for lower states, in the DFT code (257 atoms): 148 s on 8 vCPUs (Intel Xeon 6975P-C)."]}